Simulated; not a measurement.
{"formula": "CrCoPt2", "space_group": "I4/mmm", "property": "Bader charges", "method": {"name": "r²SCAN, with Bader's analysis of the density", "program": "our DFT code", "known_error": "In our tests on over 100 crystals, our DFT code's and VASP's mean charges of an element differed by 0.01 e in the median, and by about 0.3 e at most, in perchlorates, where our DFT code's match a calculation with all the electrons."}, "notes": ["A Bader charge is not an oxidation state: in a salt it's usually smaller, and in an alloy it also counts how the atoms share the space.", "Our own script averages the atoms' charges, and gives any maximum of the density on a bond between two like atoms of a non-metal or metalloid to those atoms.", "Electrons between the atoms, as in an electride, count as an atom's unless the density has a maximum there.", "The values leave out spin–orbit coupling.", "The remaining notes are on the crystal's structure and ground state.", "r²SCAN puts the magnetic metals Cr, Fe and Co too low in energy beside many of their compounds, so one that has been made can seem unstable, most of all where that element is among its competing phases.", "r²SCAN can give a metal moments that are too large, or that the real one lacks, and can choose the wrong order."], "caution": "The crystal's structure or ground state is in some doubt; see the notes after the results.", "structure": {"cell": {"a": 3.842, "c": 7.513}, "sites": [["Cr", "2a", 0, 0, 0], ["Co", "2b", 0, 0, 0.5], ["Pt", "4d", 0, 0.5, 0.25]], "relaxed_in": "r²SCAN", "starting_structure": "a calculated one from the Alexandria database"}, "values": {"mean_charges_e": {"Cr": 1.09, "Co": 0.44, "Pt": -0.77}, "mean_basin_volumes_Å3": {"Cr": 9.5, "Co": 10.6, "Pt": 17.6}}, "ground_state": {"method": "r²SCAN", "program": "our DFT code", "energy_above_hull_meV_per_atom": 58, "magnetic_order": "antiferromagnetic", "kind_of_order_is_decided_in_this_method": false}, "notes_on_the_results": {"notes": ["The remaining notes are on the crystal's structure and ground state.", "Another structure of this formula, one from the Materials Project in space group P4/mmm, lies 12 meV per atom below the crystal.", "The magnetic order is undecided, since the lowest states are too close to rank with confidence.", "In its magnetic order, a distortion strains the crystal by up to 0.2%, which is averaged out in the structure that is given."]}, "run_times": {"this_property": ["Our DFT code, r²SCAN single point with Bader charges (8 atoms, 1,944 k-points, spin-polarised): 68 s on 16 vCPUs (Intel Xeon)."]}}